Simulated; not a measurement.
{"title": "Infrared bands before and after a step. PH₃(g) → PH₂* + H*, at the two atoms of one dimer (bare Si and bare C) on Si(001)-2×1", "sort": "dissociative adsorption", "process": "epitaxy on Si from the vapour, or its doping, pretreatment or contamination", "equation": "PH₃(g) → PH₂* + H*", "surface": "Si(001)-2×1: rows of dimers, eight to a cell. It is clean. The site is the two atoms of one dimer (Si and C), which are bare. In the equation, * marks a group on the surface.", "molecules": ["phosphine"], "series": [{"series": "dissociative adsorption, as the site's atoms change (reaction: PH₃(g) → PH₂* + H*; crystal: Si; face: (001)-2×1; cover of the other sites: none; site: the two atoms of one dimer)", "what_changes": "the site's atoms", "here": "at the two atoms of one dimer (bare Si and bare C)"}, {"series": "dissociative adsorption, as the reaction changes (crystal: Si; face: (001)-2×1; cover of the other sites: none; at the two atoms of one dimer (bare Si and bare C))", "what_changes": "the reaction", "here": "PH₃(g) → PH₂* + H*"}], "method": {"structures": "The slab has 7 atomic layers, and was built at the bulk's r²SCAN+rVV10 lattice constants. Its lowest two layers are held, as is the underside's ending of H. The top's reconstruction and cover were chosen, and weren't tested against others. A learned potential (or in a few steps a rule) proposed the step's product, and r²SCAN+rVV10 in our DFT code relaxed it and the surface before the step. Lower forms may exist. The periodic cell is 15.37 by 15.37 Å at 90°, with about 10 Å of vacuum along z. For this record each method relaxed all but the 64 held atoms again, in that same cell, by our quasi-Newton optimiser on VASP's forces, to 0.015 eV/Å unless a doubt says otherwise.", "dft": "Plane-wave PAW DFT in VASP 6.6.1, with a cutoff of 520 eV, the single k-point (0.25, 0.25), Gaussian smearing of 0.02 eV, a dipole correction, and no spin unless a note says so. A value is r²SCAN+rVV10's unless it names another method.", "vibrations": "Each method's force constants are from central differences of its forces, at ±0.03 Å, or ±0.015 Å for an H on C, N, O, F or another H. Only the atoms whose positions are listed move: the added and the reacting groups, some other groups whose bond to H the step stretches, shortens or turns, and some of the atoms that hold them. The others are held in place, and atoms that a translation of the slab relates share their constants.", "bands": "A band gathers nearby modes with one assignment, and gives their summed intensity and their mean wavenumber, weighted by the intensities of r²SCAN+rVV10's modes. Another method's modes, and those with every moving H replaced by D, are matched by overlap, and left out where that is poor. Modes under 300 cm⁻¹ aren't given, nor the slab's own, nor most that are dark because like groups move out of phase. A band's coupling is the kinetic energy that the held neighbours would have as free masses, as a share of its own. It's stated from 4%, where the band is less sure, and the band is left out from 8%, or from 30% for a ligand's own motion. Some that are given still lie among the slab's own phonons, and would mix with them.", "assignments": "Our code makes the assignments, by each bond's share of the potential energy and the bends' kinetic energies. Shares are rough for bends, and for bonds in a ring or a bridge, so a name with a share under half is unsure too. “On” lists a group's bonded neighbours, and a dash says nothing of a bond's order. Symmetric and antisymmetric compare a bridge's bonds to like atoms, and otherwise the like bonds of the atom that is named first. A force constant is the Cartesian one between the bond's two atoms, along the bond, and not a valence one.", "intensities": "An intensity is the usual double-harmonic one, per mole of cells, for only the named directions of the field. The normal one is from the slope of the whole cell's dipole, so it includes the slab's screening, and is that for a field in the vacuum. That slope is found from the forces in fields of ±0.1 V/Å. The in-plane one sums both directions, from PBEsol's Born charges by perturbation theory, with no dipole correction. These are rough on so few k-points, and what their sum misses zero by is taken off the slab's own heavy atoms. ", "anharmonicity": "“With anharmonicity” is an estimate for stretches of H, which takes each bond as a Morse oscillator whose exponent is from DFT's forces at ±0.06 Å, with one exponent for all of a carbon's H. It's rough for hydrogen-bonded groups."}, "known_errors": ["Against 31 measured bands of groups on semiconductors, r²SCAN+rVV10's wavenumbers (with anharmonicity for stretches of H, and otherwise harmonic) are a median 0.6% off, or 12 cm⁻¹, with 12 too high. 30 are within 6%, and the worst is 7% off. Of 23 differences of 20 cm⁻¹ or more between like bands, 23 have the right sign, and their median error is 30%. That passed our marks, which were a median of 2.5%, nine in ten within 6%, four signs in five, and differences to 50%.", "Intensities weren't checked on surfaces. In 21 measured bands of 8 small gases, r²SCAN+rVV10's are a median 18% off, and lie between 0.7 and 1.6 times the measured ones, which are themselves unsure by 10 to 20%.", "On 10 structures, letting one more shell of atoms move moved the bands above 1200 cm⁻¹ by a median of under 0.1% (at most 0.9%), and moved or split the lower ones by a median 0.7% (at most 7.4%). The former's intensities of over 10 km/mol changed by a median of under 1% (at most 87%).", "On 10 structures, a cutoff of 800 eV with finer grids (or on a metal a finer k-mesh and semicore shells) moved the bands above 1200 cm⁻¹ by a median 0.4% (at most 0.9%), and moved or split the lower ones by a median 0.2% (at most 2.1%). The former's intensities of over 10 km/mol changed by a median 3% (at most 25%).", "Wavenumbers are unscaled, and are for this one structure at rest, with its periodic images moving in phase. Overtones, Fermi resonances, line widths, temperature, other conformers and sites, and coupling to groups that are held are all left out."], "after_the_step": {"moving_atoms": "SiPCH₃", "modes_given": "9 of 18", "bands": [{"assignment": "C–H stretch of CH on three Si", "at": "C12", "modes": 1, "harmonic_per_cm": {"r²SCAN+rVV10": 3007, "rev-vdW-DF2": 2918, "PBEsol": 2948}, "with_anharmonicity_per_cm": 2873, "harmonic_with_D_per_cm": 2206, "normal_intensity_km_per_mol": {"r²SCAN+rVV10": 0.1, "rev-vdW-DF2": 0.0, "PBEsol": 0.3}, "in_plane_intensity_km_per_mol": {"PBEsol": 8.3}, "bond_Å": {"r²SCAN+rVV10": 1.1, "rev-vdW-DF2": 1.109, "PBEsol": 1.109}, "force_constant_eV_per_Å2": 29.7}, {"assignment": "P–H stretch of PH₂ on Si", "at": "P145", "modes": 2, "harmonic_per_cm": {"r²SCAN+rVV10": 2350, "rev-vdW-DF2": 2258, "PBEsol": 2267}, "range_per_cm": [2343, 2377], "with_anharmonicity_per_cm": 2258, "harmonic_with_D_per_cm": 1687, "normal_intensity_km_per_mol": {"r²SCAN+rVV10": 3.5, "rev-vdW-DF2": 3.4, "PBEsol": 3.5}, "in_plane_intensity_km_per_mol": {"PBEsol": 14}, "bond_Å": {"r²SCAN+rVV10": 1.423, "rev-vdW-DF2": 1.437, "PBEsol": 1.438}, "force_constant_eV_per_Å2": 19.5}, {"assignment": "scissor of PH₂ on Si", "at": "P145", "modes": 1, "harmonic_per_cm": {"r²SCAN+rVV10": 1073, "rev-vdW-DF2": 1043, "PBEsol": 1023}, "harmonic_with_D_per_cm": 772, "normal_intensity_km_per_mol": {"r²SCAN+rVV10": 2.3, "rev-vdW-DF2": 1.9, "PBEsol": 1.6}, "in_plane_intensity_km_per_mol": {"PBEsol": 10}}, {"assignment": "bend of CH on three Si", "at": "C12", "modes": 2, "harmonic_per_cm": {"r²SCAN+rVV10": 961, "rev-vdW-DF2": 933, "PBEsol": 912}, "range_per_cm": [956, 971], "harmonic_with_D_per_cm": 735, "normal_intensity_km_per_mol": {"r²SCAN+rVV10": 1.9, "rev-vdW-DF2": 1.6, "PBEsol": 1.6}, "in_plane_intensity_km_per_mol": {"PBEsol": 67}}, {"assignment": "rock of PH₂ on Si", "at": "P145", "modes": 1, "harmonic_per_cm": {"r²SCAN+rVV10": 688, "rev-vdW-DF2": 670, "PBEsol": 659}, "normal_intensity_km_per_mol": {"r²SCAN+rVV10": 0.2, "rev-vdW-DF2": 0.2, "PBEsol": 0.2}, "in_plane_intensity_km_per_mol": {"PBEsol": 80}}, {"assignment": "wag of PH₂ on Si", "at": "P145", "share_percent": 68, "modes": 1, "harmonic_per_cm": {"r²SCAN+rVV10": 634, "rev-vdW-DF2": 625, "PBEsol": 611}, "normal_intensity_km_per_mol": {"r²SCAN+rVV10": 0.0, "rev-vdW-DF2": 0.1, "PBEsol": 0.0}, "in_plane_intensity_km_per_mol": {"PBEsol": 370}}], "strongest_left_out_for_their_coupling": ["antisymmetric Si–C stretch of CH on three Si", "symmetric Si–C stretch of CH on three Si"], "agreement": "rev-vdW-DF2's wavenumbers lie a mean 2.8% below r²SCAN+rVV10's, and it agrees on the order of 4 of 4 pairs of bands 20 to 200 cm⁻¹ apart. PBEsol's wavenumbers lie a mean 3.8% below r²SCAN+rVV10's, and it agrees on the order of 4 of 4 pairs of bands 20 to 200 cm⁻¹ apart.", "positions_Å": "Si11 8.77 7.68 13.58; C12 10.75 7.69 13.33; P145 8.48 7.52 15.82; H146 11.16 7.69 14.36; H147 8.57 8.93 16.04; H148 7.07 7.53 15.71"}, "difference_spectrum": {"about": "r²SCAN+rVV10's harmonic spectrum of the moving groups alone, after the step less before, for a field along the normal, with Gaussian lines 20 cm⁻¹ wide at half height. These are its largest peaks above 1140 cm⁻¹ that come from the bands given, each as the km/mol of one line of the same height. A band that only shifts makes a loss beside a gain, though one of the two can be too low or too weak to be listed. Gases aren't included. Nor are any groups that were held, whose intensities can change by as much or more, as an adsorbate screens or turns them.", "peaks": [{"per_cm": 2343, "gain": 3.5, "mostly": "P–H stretch of PH₂ on Si"}]}, "notes": ["No bands were calculated before the step, where the reacting site has only bare atoms."], "run_times": ["r²SCAN+rVV10 relaxation in VASP, after a rough warm-up in PBEsol (148 atoms): 538 s on 32 vCPUs (AMD EPYC).", "r²SCAN+rVV10 force constants and dipole derivatives by finite differences in VASP, after a rough warm-up in PBEsol, 2 runs (148 atoms): 3,189 to 7,911 s each on 32 vCPUs (AMD EPYC).", "r²SCAN+rVV10 forces in two fields along the normal in VASP, after a rough warm-up in PBEsol (148 atoms): 1,464 s on 32 vCPUs (AMD EPYC).", "rev-vdW-DF2 relaxation in VASP, after a rough warm-up in PBEsol (148 atoms): 1,878 s on 16 vCPUs (AMD EPYC).", "rev-vdW-DF2 force constants and dipole derivatives by finite differences in VASP, after a rough warm-up in PBEsol (148 atoms): 11,655 s on 16 vCPUs (AMD EPYC).", "rev-vdW-DF2 forces in two fields along the normal in VASP, after a rough warm-up in PBEsol (148 atoms): 1,391 s on 16 vCPUs (AMD EPYC).", "PBEsol relaxation in VASP, after a rough warm-up in PBEsol (148 atoms): 626 s on 16 vCPUs (AMD EPYC).", "PBEsol force constants and dipole derivatives by finite differences in VASP, after a rough warm-up in PBEsol (148 atoms): 4,422 s on 16 vCPUs (Intel Xeon).", "PBEsol Born charges by perturbation theory in VASP, after a rough warm-up in PBEsol (148 atoms): 2,201 s on 16 vCPUs (Intel Xeon).", "PBEsol forces in two fields along the normal in VASP, after a rough warm-up in PBEsol (148 atoms): 620 s on 16 vCPUs (AMD EPYC)."]}